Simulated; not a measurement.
{"formula": "CoMnO4", "space_group": "C2/c", "property": "band gap and magnetic moments under pressure", "method": {"name": "r²SCAN+U (U = 2.3 eV on Co and 1.7 eV on Mn), from cells of slightly less and more volume with the shape and atoms relaxed, at 0 K", "program": "dft", "known_error": "In our tests of r²SCAN on nine mostly stiff crystals without moments, the gap's dE/d ln V was on average 1.0 eV from the measured one and its dE/dP 7 meV per GPa, though a soft crystal's error per GPa can be many times that, and those tests say nothing of a magnet's slopes."}, "notes": ["The remaining notes are on the crystal's structure and ground state.", "In our tests on oxides, the gap in r²SCAN with a U missed measured ones by 0.5 eV on average, and was about as often too wide as too narrow.", "r²SCAN+U can choose the wrong magnetic order, or give one to a crystal that really has none.", "With a U, an order of the d orbitals can distort a crystal far more than it really does."], "values": {"gap_slope_with_pressure_meV_per_GPa": -18.4, "gap_slope_with_log_volume_eV": 2.09, "least_direct_gap_slope_with_log_volume_eV": 1.79, "log_moment_slope_with_log_volume": 0.7, "hydrostatic_bulk_modulus_GPa": 114}, "structure": {"cell": {"a": 7.929, "b": 7.902, "c": 5.622, "beta": 133.99}, "sites": [["Co", "4a", 0, 0, 0], ["Mn", "4c", 0.25, 0.25, 0], ["O", "8f", 0.0044, 0.2358, 0.5301], ["O", "8f", 0.2183, 0.0111, 0.9699]], "relaxed_in": "r²SCAN+U (U = 2.3 eV on Co and 1.7 eV on Mn)", "starting_structure": "a calculated one from the Materials Project"}, "ground_state": {"method": "r²SCAN+U", "program": "dft", "energy_above_hull_meV_per_atom": 152, "band_gap_eV": 1.61, "magnetic_order": "antiferromagnetic"}, "notes_on_the_results": {"notes": ["With 2% less and more volume (steps of 0.02 in ln V), and the shape and atoms relaxed, in the same magnetic order, the pressure changes by +2.36 and −2.19 GPa, which is a bulk modulus of 114 GPa. Each 1% of volume changes a by 0.33%, b by 0.34% and c by 0.34%, and the angles too.", "The r²SCAN+U gap changes by −43 meV when squeezed and by +40 meV when stretched, so dE/d ln V is 2.09 eV and dE/dP is −18.4 meV per GPa.", "The least direct gap changes by −37 meV when squeezed and by +34 meV when stretched, so its dE/d ln V is 1.79 eV and its dE/dP is −15.7 meV per GPa.", "The integral of the spin density's size, which is 0.76 μB per atom, changes by −1.32% when squeezed and by +1.46% when stretched, so d ln m/d ln V is 0.70.", "The remaining notes are on the crystal's structure and ground state.", "The crystal's relaxation began in space group Imma with 12 atoms in the primitive cell, and didn't keep that symmetry.", "Another structure of this formula, one from the Materials Project in space group Cmmm, lies 48 meV per atom below the crystal."]}, "run_times": {"this_property": ["r²SCAN+U relaxation in a fixed cell, 7 runs (24 atoms, 150 k-points, spin-polarised): from 44 s (1 step) to 2.4 min (5 steps) on 16 vCPUs, summing to 11 min.", "r²SCAN+U single point with band energies, 3 runs (24 atoms, 150 k-points, spin-polarised): from 47 s (bands at 55 k-points) to 59 s (bands at 60 k-points) on 16 vCPUs (Intel Xeon), summing to 2.7 min.", "Together these used 3.7 vCPU-hours."]}}